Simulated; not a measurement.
{"property": "how strain changes a hop's barrier", "host": "fluorite-type CaF2", "formula": "CaF2", "defect": "an interstitial Al", "symbol": "Al_i", "method": "Plane-wave PAW DFT, in a supercell of 120 sites with one k-point away from Γ, Gaussian smearing of 0.01 eV and no symmetry, at 0 K and without vibrations, dispersion or spin–orbit coupling. The starts are the lowest form and the highest saddle of the lowest path for long-range travel that a search with elastic bands had found in r²SCAN, without strain and with an older build. r²SCAN relaxed the atoms to 0.005 eV/Å without strain, and to 0.01 at each strain of the series. The saddle, to twice those forces, came from a minimum-mode search that tested its curvature and order once but not its ends, and was mostly followed by relaxations across that mode and our own Newton steps along it. HSE06 and PBEsol each moved the atoms again, without strain. Each method has its own lattice and elastic constants, and its cutoff's middle is 570 eV in r²SCAN, 510 eV in HSE06 and 510 eV in PBEsol. Each relaxed cell was searched for lower electronic states. A strained one starts from the unstrained structure and magnetic order, so another form may come lower under strain. Dipoles come from the stress less the perfect supercell's, averaged over the defect's own symmetry. Charged formation energies have Kumagai and Oba's correction, with r²SCAN's static permittivity and its slope in the strain. Their dipoles take the band edge's own slope, in place of the program's estimated offset. A barrier is a plain difference of energies.", "known_error": "This kind missed its check against measurements. The main methods missed five measured migration volumes, all small, by 93% of their mean size on average. Only one was in a host with a gap, germanium, where r²SCAN has the right sign but over twice the size. No saddle's anisotropy was checked. A migration volume can depend on the supercell's size, mostly in oxides and Ge. In r²SCAN a larger supercell changed 13 of 77 migration volumes by over 10% and 0.5 Å³, with a median of 19% among those. Ten of them were among the 32 in oxides, and two among the five in Ge.", "definitions": "Strain and stress are positive in tension. The conventional cell's a lies along x and its b in the plane of x and y, and tensors are listed as xx, yy, zz, yz, xz and xy. The elastic dipole is minus the formation energy's slope in the strain, with the atoms' chemical potentials fixed. The relaxation volume is that energy's slope in the pressure, where 1 Å³ is 6.24 meV/GPa. It's the crystal's change of volume at a fixed number of sites. An atom's listed neighbours are only its nearest, and may leave out bonds that are over about a tenth longer. A charged defect's values depend on where its electrons go, and have the Fermi level tied to the valence band's top unless they name the conduction band. Where a strain splits either edge, dipoles and slopes take its mean. The barrier is the saddle's energy over the lowest form's, which needn't lie beside it, and leaves out the defect's formation. The migration dipole is the saddle's less the mean over the lowest form's orientations, and a positive migration volume means that pressure raises the barrier. Under biaxial strain the crystal is a film on the named plane with a free face, and under uniaxial stress a bar along the named direction with free sides, both by linear elasticity. Slopes are for the printed orientation under each equivalent plane or direction. The series takes at each sign the one that lowers the energy most, as if the defect could turn, and does so for the form and the saddle separately, so it gives the easiest copy of this hop, which needn't be enough for long-range travel. The barrier's slopes hold only while a strain splits the lowest form's orientations by less than kT.", "notes": ["Another form lay within 0.15 eV of the lowest, and could fall below it under strain.", "This charge needn't be the stable one at a given Fermi level."], "host_crystal": {"space_group": "Fm-3m", "a_b_c_Å": {"r²SCAN": [5.438, 5.438, 5.438], "HSE06": [5.468, 5.468, 5.468], "PBEsol": [5.42, 5.42, 5.42]}, "volume_per_atom_Å3": {"r²SCAN": 13.4, "HSE06": 13.62, "PBEsol": 13.27}, "bulk_modulus_GPa": {"r²SCAN": 89, "HSE06": 83, "PBEsol": 86}, "elastic_constants_in_r²SCAN_GPa": {"C11": 172, "C12": 48, "C44": 35}, "band_gap_eV": {"r²SCAN": 8.03, "HSE06": 9.34, "PBEsol": 7.24}, "gap_under_pressure_meV_per_GPa": {"r²SCAN": 67.1, "HSE06": 76.0, "PBEsol": 67.5}}, "lowest_form": {"charge": 1, "net_spin_μB": 0, "structure_in_r²SCAN": {"point_group_within_0.1_Å": "4mm", "in_words": "One Al has 4 F at 1.94 Å, and lies 0.70 Å from a site of Ca, which in the perfect crystal has 8 neighbours at a mean 2.35 Å. One Ca lies between the sites, with 4 F at 2.23 Å, 1 Al at 2.84 Å and 4 Ca at 3.03 Å. The host's other largest moves are F by 0.39 Å, F by 0.39 Å, F by 0.39 Å and F by 0.39 Å.", "nearest_atoms_Å": ["Al 0.00 -1.42 0.00", "Ca 0.00 1.42 0.00", "F -1.25 -2.19 1.25", "F 1.26 -2.19 -1.26", "F -1.26 -2.19 -1.26", "F 1.26 -2.19 1.26", "F 1.54 0.93 1.54", "F -1.54 0.93 1.54", "F 1.54 0.93 -1.54", "F -1.54 0.93 -1.54", "Ca 0.00 2.06 2.96", "Ca 2.96 2.06 0.00", "Ca -2.96 2.06 0.00", "Ca 0.00 2.06 -2.96"]}, "Bader_charges_and_volumes_in_r²SCAN": "Al +1.32 e and 14.4 Å³; Ca +1.50 e and 11.2 Å³; the perfect host's Ca +1.69 e and 11.3 Å³; the perfect host's F -0.85 e and 14.4 Å³", "elastic_dipole_eV": {"r²SCAN": [11.3, 16.6, 11.3, 0.0, 0.0, 0.0], "HSE06": [11.1, 17.1, 11.1, 0.0, 0.0, 0.0], "PBEsol": [11.3, 15.3, 11.3, 0.0, 0.0, 0.0]}, "relaxation_volume_Å3": {"r²SCAN": 23.4, "HSE06": 25.1, "PBEsol": 23.3}, "relaxation_volume_with_the_Fermi_level_at_the_conduction_band_Å3": {"r²SCAN": 34.1, "HSE06": 37.3, "PBEsol": 34.2}}, "saddle": {"charge": 1, "net_spin_μB": 0, "structure_in_r²SCAN": {"point_group_within_0.1_Å": "m", "in_words": "One Al has 4 F at 1.84 to 1.99 Å and 1 Ca at 2.62 Å, and lies 0.50 Å from a site of F, which in the perfect crystal has 4 neighbours at a mean 2.35 Å. One F lies between the sites, with 1 Al at 1.84 Å and 1 Ca at 2.46 Å. A second has the same distances. A site of F, which in the perfect crystal has 4 neighbours at a mean 2.35 Å, is empty, with 4 Ca at 2.41 to 2.71 Å from its middle. The host's other largest moves are Ca by 0.77 Å, F by 0.63 Å, F by 0.58 Å and F by 0.51 Å.", "nearest_atoms_Å": ["Al 0.16 -0.15 1.31", "F 0.80 0.82 -0.11", "F -0.83 -0.79 -0.11", "F 0.24 -2.09 1.63", "F 2.12 -0.22 1.63", "Ca 1.31 1.54 -2.41", "Ca -1.55 -1.32 -2.40", "Ca -1.67 1.66 0.25", "Ca 1.68 -1.68 -0.18", "F 2.89 -2.90 -1.38"]}, "Bader_charges_and_volumes_in_r²SCAN": "Al +1.23 e and 13.3 Å³; F -0.90 e and 12.9 Å³; F -0.90 e and 12.9 Å³", "elastic_dipole_eV": {"r²SCAN": [15.3, 15.3, 14.1, 4.4, -4.4, -5.7], "HSE06": [15.4, 15.4, 13.5, 4.2, -4.2, -5.5], "PBEsol": [15.0, 15.0, 13.6, 3.8, -3.8, -5.2]}, "relaxation_volume_Å3": {"r²SCAN": 26.7, "HSE06": 28.4, "PBEsol": 26.9}, "relaxation_volume_with_the_Fermi_level_at_the_conduction_band_Å3": {"r²SCAN": 37.4, "HSE06": 40.6, "PBEsol": 37.7}}, "hop": {"largest_moves_between_its_ends": "F by (-1.6, -1.1, 0.8) Å, F by (-1.1, -1.6, -0.8) Å and Al by (-0.8, -0.8, 0.0) Å", "barrier_eV": {"r²SCAN": 1.23, "HSE06": 1.14, "PBEsol": 1.16}, "migration_dipole_eV": {"r²SCAN": [2.2, 2.2, 1.0, 4.4, -4.4, -5.7], "HSE06": [2.3, 2.3, 0.4, 4.2, -4.2, -5.5], "PBEsol": [2.3, 2.3, 0.9, 3.8, -3.8, -5.2]}, "migration_volume_Å3": {"r²SCAN": 3.2, "HSE06": 3.3, "PBEsol": 3.5}, "slopes_of_the_barrier": {"meV_per_%_of_biaxial_strain": {"(0 0 1)": {"r²SCAN": -39, "HSE06": -45, "PBEsol": -42}, "(0 1 0), (1 0 0)": {"r²SCAN": -20, "HSE06": -15, "PBEsol": -20}}, "meV_per_%_of_strain_under_uniaxial_stress": {"[1 1 0]": {"r²SCAN": 73, "HSE06": 69, "PBEsol": 66}, "[1 -1 0]": {"r²SCAN": -93, "HSE06": -92, "PBEsol": -87}, "[1 0 -1], [0 1 1]": {"r²SCAN": -69, "HSE06": -66, "PBEsol": -62}, "[1 0 1], [0 1 -1]": {"r²SCAN": 59, "HSE06": 58, "PBEsol": 52}}}, "classical_rates_with_an_assumed_prefactor_of_1e13_per_s": {"at_400_°C": {"log10_of_hops_per_s": {"r²SCAN": 3.8, "HSE06": 4.5, "PBEsol": 4.3}, "factor_at_1_GPa_of_pressure": {"r²SCAN": 0.71, "HSE06": 0.7, "PBEsol": 0.69}, "range_of_the_methods_in_decades": 0.7}}}, "agreement_of_the_methods": "Each of the defect's volumes and slopes has 3 methods. Of the 11 that aren't close to zero, they agree on every sign, and their range is a median 8% of the largest size.", "series_in_r²SCAN": {"hydrostatic_pressure": {"volume_change_%": [-1.5, 0.0, 1.5], "pressure_GPa": [1.39, 0.0, -1.29], "lowest_form": {"mean_distance_from_Al_to_its_4_nearest_F_Å": [1.939, 1.94, 1.939]}, "saddle": {"mean_distance_from_Al_to_its_4_nearest_F_Å": [1.907, 1.908, 1.909]}, "barrier_eV": [1.257, 1.23, 1.203]}, "biaxial_strain_on_(0 0 1)_unless_another_is_named": {"strain_%": [-2.0, -1.0, 0.0, 1.0, 2.0], "stress_GPa": [-4.1, -1.99, 0.0, 1.87, 3.64], "volume_change_per_unit_strain": 1.44, "lowest_form": {"plane": ["(0 1 0)", "(0 1 0)", null, "(0 0 1)", "(0 0 1)"], "mean_distance_from_Al_to_its_4_nearest_F_Å": [1.923, 1.932, 1.94, 1.934, 1.926]}, "saddle": {"plane": ["(0 1 0)", "(0 1 0)", null, "(0 0 1)", "(0 0 1)"], "mean_distance_from_Al_to_its_4_nearest_F_Å": [1.905, 1.907, 1.908, 1.908, 1.906]}, "barrier_eV": [1.345, 1.296, 1.23, 1.209, 1.167]}, "uniaxial_stress_along_[1 1 0]_unless_another_is_named": {"strain_%": [-1.0, 0.0, 1.0], "stress_GPa": [-1.04, 0.0, 1.02], "volume_change_per_unit_strain": 0.38, "lowest_form": {"direction": ["[1 0 -1]", null, "[1 1 0]"], "mean_distance_from_Al_to_its_4_nearest_F_Å": [1.938, 1.94, 1.938]}, "saddle": {"direction": ["[1 1 0]", null, "[1 -1 0]"], "mean_distance_from_Al_to_its_4_nearest_F_Å": [1.911, 1.908, 1.91]}, "barrier_eV": [1.169, 1.23, 1.143]}}, "run_times": ["r²SCAN relaxation and search for lower states of the perfect supercell, in the DFT code (120 atoms): 142 s on 8 vCPUs (AMD EPYC).", "r²SCAN relaxation and search for lower states, in the DFT code (121 atoms): 171 s on 8 vCPUs (AMD EPYC 9755).", "r²SCAN relaxations and searches for lower states under strain of the perfect supercell, in the DFT code, 6 runs (120 atoms): 189 to 493 s each on 8 vCPUs (AMD EPYC, Intel Xeon).", "r²SCAN relaxations and searches for lower states under strain, in the DFT code (121 atoms): 1,324 s on 8 vCPUs (AMD EPYC 9755).", "r²SCAN saddle search and search for lower states, in the DFT code (121 atoms): 877 s on 8 vCPUs (AMD EPYC 9755).", "r²SCAN saddle searches and searches for lower states under strain, in the DFT code (121 atoms): 2,293 s on 8 vCPUs (AMD EPYC 9755).", "HSE06 relaxation and search for lower states of the perfect supercell, in the DFT code (120 atoms): 22 s on one H200.", "HSE06 relaxation and search for lower states, in the DFT code (121 atoms): 24 s on one H100.", "HSE06 saddle search and search for lower states, in the DFT code (121 atoms): 25 s on one H100.", "PBEsol relaxation and search for lower states of the perfect supercell, in the DFT code (120 atoms): 75 s on 8 vCPUs (AMD EPYC).", "PBEsol relaxation and search for lower states, in the DFT code (121 atoms): 118 s on 8 vCPUs (AMD EPYC 9755).", "PBEsol saddle search and search for lower states, in the DFT code (121 atoms): 158 s on 8 vCPUs (AMD EPYC 9755)."]}